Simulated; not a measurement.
{"formula": "BaCeCl5", "space_group": "C2/c", "property": "magnetic ordering temperature, exchange couplings and magnons", "method": {"name": "r²SCAN+U (U = 1 eV on Ce) fit to collinear orders' energies, with a classical Monte Carlo", "program": "The DFT code and UppASD 6.0.2", "known_error": "Our tests had too few crystals with such spins to give its error."}, "notes": ["These values belong to the calculated collinear order, which may well not be the real one, and another order would have others.", "The couplings are from the energies of collinear orders, with the relaxed crystal held. 15 runs were made, in cells of up to 28 atoms. The k-meshes have 12 to 36 points.", "The remaining notes are on the crystal's structure and ground state.", "In our tests on UO₂, CeO₂ and CeF₃, the gap in r²SCAN+U was about 1 to 3 eV too narrow (against the measured gaps in Chen and Kaltsoyannis, J. Phys. Chem. C 126, 11426, 2022; Lukens et al., Chemical Science, 2023; and Itoh et al., Journal of Luminescence, 2009).", "r²SCAN+U can choose the wrong magnetic order, or give one to a crystal that really has none."], "caution": "Some of these results are doubtful; see the notes after them.", "structure": {"cell": {"a": 5.579, "b": 19.679, "c": 6.993, "beta": 93.09}, "sites": [["Ba", "4e", 0, 0.1742, 0.25], ["Ce", "4e", 0, 0.4221, 0.25], ["Cl", "4e", 0, 0.8706, 0.25], ["Cl", "8f", 0.0068, 0.3087, 0.9942], ["Cl", "8f", 0.2462, 0.4649, 0.6025]], "relaxed_in": "r²SCAN+U (U = 1 eV on Ce)", "starting_structure": "a calculated one, made by putting other elements into a structure from the Materials Project or the Crystallography Open Database and relaxing it with the learned potential PET-OMat"}, "values": {"curie_temperature_K": null}, "ground_state": {"method": "r²SCAN+U", "program": "dft", "energy_above_hull_meV_per_atom": 3, "magnetic_order": "ferromagnetic", "kind_of_order_is_decided_in_this_method": false}, "notes_on_the_results": {"notes": ["Because of the f moments of Ce, none of the figures below is given as a value.", "They are fitted to E = −Σ J e·e over pairs of unit vectors, so a positive J favours parallel spins. There are 7 couplings, out to 8.7 Å, which take in those of longer bonds. Of the couplings, 2 are too small to tell from none, and taken as none. The fit has no separate term for one bond within that reach, at 7.41 Å, so its coupling is either missing or taken in by others. The fit misses the energies by 0.00 meV per spin, where those energies span 0.01 meV per spin. The spins are Ce 1.0 μB, by the orders' net moments. Spin–orbit coupling is left out, and the functional describes the f moments of Ce badly, so what follows may be far from the truth.", "No coupling reaches 0.01 meV, so its spins are as good as free, and there are no values.", "The fit has strong couplings of opposite signs at about 7.0 Å. They may stand in for a longer bond that it lacks, in which case its ordering temperature and magnons may be far off.", "The remaining notes are on the crystal's structure and ground state.", "The magnetic order is undecided, since the lowest states are too close to rank with confidence.", "The gap depends on the order: in r²SCAN+U and on the same k-points, another state, with opposed spins and no net moment, has a gap that is 0.06 eV wider."]}, "run_times": {"this_property": ["r²SCAN+U single point, 2 runs (14 atoms, 36 k-points, spin-polarised): 2.1 to 3.6 min each on 4 vCPUs (Intel Xeon).", "r²SCAN+U single point, 13 runs (28 atoms, spin-polarised): from 42 s to 2.4 min (both of those: 18 k-points) on 16 vCPUs (Intel Xeon), summing to 17 min.", "Together these used 5.0 vCPU-hours."]}}